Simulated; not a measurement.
{"property": "binding energies and charge levels of a defect pair", "host": "monoclinic ZrO₂", "formula": "ZrO2", "space_group": "P2_1/c", "defect": "Mg on a site of Zr next to an interstitial H", "symbol": "Mg_Zr–H_i", "method": "The defects' values and the gaps are calculated by DFT, and not measured. The main ones are the hybrid HSE06's, with PBE0's and r²SCAN's beside them where those were obtained. The program is the DFT code, a plane-wave PAW code, at 420 eV, with one mean-value k-point in each supercell. In every functional the cell is held at r²SCAN's lattice, and the host's sites and the distances between them are r²SCAN's. At each charge r²SCAN relaxed many starts in the small cell (sites, bonds made or broken, spins and random moves), and the best of those in the main cell. HSE06 then relaxed the best few at the charges that might be stable, with further starts where a carrier might settle on one atom. PBE0, whose gap is wider, relaxed HSE06's lowest states again. Charged cells have Kumagai and Oba's correction (Phys. Rev. B 89, 195205), by our own code, with the static permittivity. Band edges are the perfect crystal's in the same functional, a hybrid's from a coarse mesh plus r²SCAN's change to a fine one, and they aren't shifted to the measured gap. As a check of the size, r²SCAN's lowest structures were relaxed again in the large cell. There is no spin–orbit coupling, dispersion term or vibrational energy. Each run's spin is collinear and fixed. Open shells with no net spin were tried only on dangling bonds in a covalent crystal, or where some moments had turned over by themselves. Holes on separate anions were mostly tried only with parallel spins, so their net spin is undecided.", "known_error": "Against 60 measured levels of pairs, most of them in Si and none a deep one in an oxide, this method's HSE06 missed by 0.09 eV on average and by at most 0.42, so close levels or spins may be in the wrong order, and 14 of the 60 came out metastable or at or beyond a band's edge. Against 18 measured binding energies HSE06 missed by 0.21 eV on average and by at most 0.74, nearly always binding too strongly. Other functionals' values weren't checked against measurements. Levels in wide-gap oxides and nitrides are probably less sure, since they move with the share of exact exchange. The large cell moved about 95% of r²SCAN's levels and bindings by 0.09 eV or less, though it tends to move a layered host's further. Searching 61 defects again, with three times the random moves, found a lower state in HSE06 for 5 of them, by 0.2 to 0.5 eV, and at 7 of 183 stable charges.", "definitions": "The two parts are nearest neighbours of their kinds of site, and an interstitial lies beside its partner or on an atom beside it. A binding energy is the separate parts' energy less the pair's, so it's positive where they attract. At a fixed charge the parts share it in the cheapest way that their counted states allow, which may leave a hole (h⁺) or an electron (e⁻) to the crystal. At a given Fermi level each has its own stable charge, and electrons come and go at that level. A neutral defect is the lowest of its neutral state and its charged ones with their carriers given to the crystal, at the band's edge or self-trapped. Each charge has the lowest sites, shape and spin that were found for it, so a level may join states on unlike sites. Levels are thermodynamic. Stable charges, structures and unlabelled values are HSE06's. A level at or just beyond an edge is of a localised state, and may lie inside the real gap, above all where HSE06's is too narrow. Another functional's values are for the same charges, from its own valence band, and may lie outside its own gap. They're left out where no such state was obtained in it, or its lowest isn't counted. A state isn't counted if a carrier has over 30% of its weight spread on the far half of the atoms, so shallow, hydrogen-like levels are missing, and such a donor or acceptor shows as charged across the gap. Nor is one in which the host breaks down at an extreme charge, by joining its anions with more holes than the parts bring or by further atoms leaving their sites, though most that have a milder charge's shape do count, as do most pairs with v_O at +2. Such states weren't searched in full. A state's energy is its cell's less the perfect cell's, with its electrons exchanged at the valence band's top and no reservoir for its atoms. Its nearest atoms are in Å from its middle. An atom's moment is the spin in its share of the cell, which can be a neighbour's dangling bond's. A small v is a vacancy.", "notes_with_values_in_HSE06_unless_they_name_another_method": ["Some of these results are doubtful; see the notes after them."], "band_gap_eV": {"HSE06": 5.21, "PBE0": 5.97, "r2SCAN": 4.16}, "binding_energies": {"at_fixed_charge": [{"reaction": "Mg_Zr(0) + H_i(+1) → Mg_Zr–H_i(+1)", "binding_eV": {"HSE06": 0.43, "PBE0": 0.43, "r2SCAN": 0.42, "r2SCAN_in_the_large_cell": 0.42}}, {"reaction": "Mg_Zr(-2) + H_i(+1) → Mg_Zr–H_i(-1)", "binding_eV": {"HSE06": 0.95, "PBE0": 0.95, "r2SCAN": 0.93, "r2SCAN_in_the_large_cell": 0.93}}, {"reaction": "Mg_Zr(-2) + H_i(-1) → Mg_Zr–H_i(-3)", "binding_eV": {"HSE06": -0.18, "PBE0": -0.18, "r2SCAN": -0.2, "r2SCAN_in_the_large_cell": -0.24}}], "by_fermi_level_in_HSE06": [{"fermi_level": "the host's own trapped hole's", "reaction": "Mg_Zr(+2) + H_i(+1) + 2 e⁻ → Mg_Zr–H_i(+1)", "doubt": "Undecided, since in HSE06 it would move by -0.5 eV with the rearranged states that aren't counted.", "binding_eV": {"HSE06": -0.11}}, {"fermi_level": "mid-gap", "reaction": "Mg_Zr(-2) + H_i(+1) → Mg_Zr–H_i(-1)", "binding_eV": {"HSE06": 0.95}}, {"fermi_level": "the conduction band's bottom", "reaction": "Mg_Zr(-2) + H_i(-1) → Mg_Zr–H_i(-3)", "binding_eV": {"HSE06": -0.18}}], "between_neutral_defects_in_HSE06": {"binding_eV": {"HSE06": 3.96}, "with_their_carriers_in_the_crystal": []}}, "stable_charges_in_HSE06": [1, -1, -3], "charge_transition_levels": [{"transition": "(+1/-1)", "above_valence_band_eV": {"HSE06": 1.1, "PBE0": 1.48, "r2SCAN": 0.31, "r2SCAN_in_the_large_cell": 0.32}, "below_conduction_band_in_HSE06_eV": 4.11}, {"transition": "(-1/-3)", "above_valence_band_eV": {"HSE06": 4.56, "PBE0": 4.95, "r2SCAN": 3.79, "r2SCAN_in_the_large_cell": 3.81}, "below_conduction_band_in_HSE06_eV": 0.65}], "levels_of_metastable_charges_between": [{"transition": "(+1/0)", "above_valence_band_eV": {"HSE06": 1.48, "r2SCAN": 0.53}, "below_conduction_band_in_HSE06_eV": 3.72}, {"transition": "(0/-1)", "above_valence_band_eV": {"HSE06": 0.71, "r2SCAN": 0.09}, "below_conduction_band_in_HSE06_eV": 4.49}, {"transition": "(-2/-3)", "above_valence_band_eV": {"HSE06": 3.48}, "below_conduction_band_in_HSE06_eV": 1.73}], "parts_alone": {"Mg_Zr": {"stable_charges_in_HSE06": [2, 1, 0, -2], "charge_transition_levels": [{"transition": "(+2/+1)", "above_valence_band_eV": {"HSE06": 0.23, "PBE0": 0.61}, "below_conduction_band_in_HSE06_eV": 4.98}, {"transition": "(+1/0)", "above_valence_band_eV": {"HSE06": 0.66, "PBE0": 1.04}, "below_conduction_band_in_HSE06_eV": 4.55}, {"transition": "(0/-2)", "above_valence_band_eV": {"HSE06": 1.36, "PBE0": 1.74, "r2SCAN": 0.57, "r2SCAN_in_the_large_cell": 0.57}, "below_conduction_band_in_HSE06_eV": 3.85}], "levels_of_metastable_charges_between": [{"transition": "(0/-1)", "above_valence_band_eV": {"HSE06": 1.71, "PBE0": 2.09, "r2SCAN": 0.77, "r2SCAN_in_the_large_cell": 0.79}, "below_conduction_band_in_HSE06_eV": 3.5}, {"transition": "(-1/-2)", "above_valence_band_eV": {"HSE06": 1.0, "PBE0": 1.39, "r2SCAN": 0.36, "r2SCAN_in_the_large_cell": 0.35}, "below_conduction_band_in_HSE06_eV": 4.2}]}, "H_i": {"stable_charges_in_HSE06": [1, -1], "charge_transition_levels": [{"transition": "(+1/-1)", "above_valence_band_eV": {"HSE06": 4.0, "PBE0": 4.39, "r2SCAN": 3.23, "r2SCAN_in_the_large_cell": 3.23}, "below_conduction_band_in_HSE06_eV": 1.21}], "levels_of_metastable_charges_between": [{"transition": "(+1/0)", "above_valence_band_eV": {"HSE06": 5.01}, "below_conduction_band_in_HSE06_eV": 0.2}, {"transition": "(0/-1)", "above_valence_band_eV": {"HSE06": 2.99}, "below_conduction_band_in_HSE06_eV": 2.22}]}}, "states": [{"method": "HSE06", "charge": 1, "stable_for_fermi_levels_eV": [0.0, 1.1], "net_spin_μB": 0, "structure": "One Mg lies 0.31 Å from a 7-fold site of Zr, with 7 O at 2.05 to 2.34 Å and 1 H at 2.23 Å. One H lies between the sites, with 1 O at 0.97 Å. Those two atoms are 2.23 Å apart. Of the host's other atoms, these have drawn together: O–O from 2.80 to 1.46 Å. Of the host's other atoms, these have drawn apart: O–Zr from 2.16 to 3.03 Å.", "energy_eV": {"HSE06": 2250.266}, "of_which_Kumagai_Oba_correction_eV": -0.039, "nearest_atoms": ["Mg 1.11 -0.05 -0.13", "H -1.11 0.05 0.13", "O -0.90 0.85 -0.36", "O -0.33 -1.59 -0.21", "O 1.56 1.34 1.30", "O 1.98 1.39 -1.38", "O 2.40 -1.33 -1.19", "O 1.88 -1.29 1.54", "O -0.23 -1.25 -1.62", "O -2.84 -1.30 -1.12", "Zr -1.74 0.26 -2.36", "O -1.34 1.75 2.18", "Zr -2.13 2.51 0.34", "O -3.16 -1.24 1.49", "O -3.19 1.39 -1.36"], "next_state_found": {"method": "HSE06", "higher_by_eV": {"HSE06": 0.02}, "net_spin_μB": 0, "structure": "One Mg lies on a 7-fold site of Zr, with 7 O at 2.04 to 2.35 Å and 1 H at 2.23 Å. One H lies between the sites, with 1 O at 0.96 Å. Those two atoms are 2.23 Å apart. Of the host's other atoms, these have drawn together: O–O from 2.80 to 1.46 Å. Of the host's other atoms, these have drawn apart: O–Zr from 2.16 to 3.08 Å."}}, {"method": "HSE06", "charge": 0, "stable_for_fermi_levels_eV": null, "net_spin_μB": 1, "structure": "One H lies between the sites, with 1 O at 0.98 Å. One Mg lies on a 7-fold site of Zr, with 7 O at 2.05 to 2.56 Å and 1 H at 2.12 Å. Those two atoms are 2.12 Å apart. Its largest moments, in μB, are 0.72 on O and 0.22 on O.", "energy_eV": {"HSE06": 2251.749}, "of_which_Kumagai_Oba_correction_eV": 0}, {"method": "HSE06", "charge": -1, "stable_for_fermi_levels_eV": [1.1, 4.56], "net_spin_μB": 0, "structure": "One H lies between the sites, with 1 O at 0.98 Å. One Mg lies on a 7-fold site of Zr, with 7 O at 2.08 to 2.56 Å and 1 H at 2.12 Å. Those two atoms are 2.12 Å apart.", "energy_eV": {"HSE06": 2252.462}, "of_which_Kumagai_Oba_correction_eV": 0.197, "nearest_atoms": ["H 0.91 -0.33 -0.43", "Mg -0.91 0.33 0.43", "O 0.47 -1.20 -0.48", "O 0.97 1.20 0.49", "O -1.97 1.79 1.50", "O -0.05 -0.49 2.21", "O -2.43 -0.94 1.25", "O -1.53 1.67 -1.18", "Zr 2.17 -2.51 -0.18", "O -1.99 -0.97 -1.50", "O 3.21 -0.89 -1.42", "O 2.79 -0.98 1.21", "O 0.83 -0.51 -3.13", "Zr -0.41 -1.98 -2.41", "O 1.34 2.11 -2.10"], "next_state_found": {"method": "HSE06", "higher_by_eV": {"HSE06": 0.05}, "net_spin_μB": 0, "structure": "One Mg lies on a 7-fold site of Zr, with 1 H at 2.10 Å and 7 O at 2.10 to 2.36 Å. One H lies between the sites, with 1 O at 0.99 Å. Those two atoms are 2.10 Å apart."}}, {"method": "HSE06", "charge": -2, "stable_for_fermi_levels_eV": null, "net_spin_μB": 1, "structure": "One Mg lies on a 7-fold site of Zr, with 7 O at 2.05 to 2.44 Å and 1 H at 2.38 Å. One H lies between the sites, with 1 O at 0.97 Å. Those two atoms are 2.38 Å apart. Its largest moments, in μB, are 0.30 on Zr, 0.14 on Zr and 0.10 on H.", "energy_eV": {"HSE06": 2258.106}, "of_which_Kumagai_Oba_correction_eV": 0.517}, {"method": "HSE06", "charge": -3, "stable_for_fermi_levels_eV": [4.56, 5.21], "net_spin_μB": 0, "structure": "One Mg lies on a 7-fold site of Zr, with 7 O at 2.03 to 2.50 Å. One H lies between the sites, with 3 Zr at 2.00 to 2.30 Å and 4 O at 2.14 to 2.31 Å. Those two atoms are 3.10 Å apart.", "energy_eV": {"HSE06": 2261.587}, "of_which_Kumagai_Oba_correction_eV": 0.994, "nearest_atoms": ["Mg -0.29 0.05 1.52", "H 0.29 -0.05 -1.52", "Zr 0.19 -1.99 -1.08", "O -1.94 1.18 1.24", "O -1.40 -1.47 2.39", "Zr 0.68 0.00 -3.59", "O 2.03 -1.12 -2.13", "O 1.42 1.59 -2.35", "O -1.23 -0.90 -0.19", "O 0.51 1.51 2.99", "O 1.38 -1.08 0.54", "Zr 2.37 0.42 -0.66", "O -0.48 -1.60 -3.05", "O 0.94 1.65 0.30", "O 1.03 -1.12 3.30", "O -1.46 1.93 -1.38", "O -1.04 1.11 -3.97"], "next_state_found": {"method": "HSE06", "higher_by_eV": {"HSE06": 0.07}, "net_spin_μB": 0, "structure": "One Mg lies on a 7-fold site of Zr, with 7 O at 2.03 to 2.54 Å. One H lies between the sites, with 2 Zr at 2.00 to 2.01 Å and 4 O at 2.17 to 2.26 Å. Those two atoms are 3.05 Å apart."}}], "search": {"charges_tried": [-5, -4, -3, -2, -1, 0, 1, 2], "r2SCAN_relaxations_in_the_small_cell": 445, "r2SCAN_relaxations_in_the_main_cell": 45, "HSE06_relaxations": 34}, "host_crystal": {"lattice": "relaxed in r²SCAN", "primitive_cell_Å": ["5.1540 0.0000 -0.0098", "0.0000 5.2256 0.0000", "-0.8618 0.0000 5.2606"], "atoms_Å": ["Zr 0.9036 0.2201 1.5249", "Zr 3.3885 5.0055 3.7259", "Zr 3.8195 2.8328 1.0956", "Zr 0.4727 2.3927 4.1552", "O -0.1904 3.8812 2.7459", "O 4.4826 1.3444 2.5049", "O 4.0516 1.2684 5.1352", "O 0.2405 3.9572 0.1156", "O 1.6574 0.8734 3.4432", "O 2.6348 4.3522 1.8076", "O 2.2039 3.4861 4.4379", "O 2.0883 1.7394 0.8129"], "static_permittivity_in_r2SCAN_xx_yy_zz": [22.5, 21.0, 16.8], "supercells": {"small": {"atoms": 72, "nearest_image_Å": 9.6}, "main": {"atoms": 144, "nearest_image_Å": 12.5, "matrix": [[-1, -2, -1], [1, -2, 1], [-2, 1, 1]], "k_point": [0.23, -0.23, 0.208]}, "large": {"atoms": 288, "nearest_image_Å": 16}}}, "notes_on_the_results": {"notes_with_values_in_HSE06_unless_they_name_another_method": ["Mg_Zr–H_i(+1) has more bonds between the host's anions than at -1, so its further holes may be held by the rearranged host as much as by the defect.", "Mg_Zr–H_i(+2) has a state in which atoms of the host have joined or left their sites to take the further holes, which isn't counted. It would lie under the less positive charges for a Fermi level below 0.66 eV.", "Mg_Zr(+2) has more bonds between the host's anions than at -2, so its further holes may be held by the rearranged host as much as by the defect.", "Mg_Zr(+1) has more bonds between the host's anions than at -2, so its further holes may be held by the rearranged host as much as by the defect.", "Mg_Zr(+1) has a state in which atoms of the host have joined or left their sites to take the further holes, which isn't counted. It would lie under the less positive charges for a Fermi level below 0.91 eV. The state that is given lies 0.25 eV above it.", "Mg_Zr(+2) has a state in which atoms of the host have joined or left their sites to take the further holes, which isn't counted. It would lie under the less positive charges for a Fermi level below 0.95 eV. The state that is given lies 1.01 eV above it.", "In HSE06 the host traps a hole by itself, 0.17 eV from the band's edge, so a further one that a defect holds no more than 0.05 eV deeper isn't counted."]}, "run_times": ["search of many r²SCAN relaxations, four at a time, in the small cell, 12 runs (72 to 73 atoms): 460 to 2,080 s each on 16 vCPUs (AMD EPYC, Intel Xeon).", "r²SCAN relaxation, in the main cell, 46 runs: 39 to 588 s each on 8 vCPUs (AMD EPYC).", "HSE06 band edges, in the primitive cell (12 atoms): 15 s on 32 vCPUs (AMD EPYC).", "r²SCAN band edges, in the primitive cell, 2 runs (12 atoms): 4 to 33 s each on 32 vCPUs (AMD EPYC).", "HSE06 relaxation, in the main cell, 35 runs: 6 to 41 s each on one H100.", "r²SCAN relaxation, in the large cell, 4 runs: 4 to 6 s each on one H100.", "PBE0 relaxation, in the main cell, 5 runs: 5 to 14 s each on one H100.", "PBE0 band edges, in the primitive cell (12 atoms): 13 s on 32 vCPUs (AMD EPYC)."]}